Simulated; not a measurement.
{"formula": "InGeS3", "space_group": "P-31m", "property": "vacancy", "of": {"defect": "In vacancy", "ends_as": "another defect, in which one Ge atom has moved into the empty site", "charge": 0}, "method": {"name": "r²SCAN+rVV10 supercell, relaxed in a fixed cell", "program": "dft", "known_error": "In 25 pure metals the vacancy's energy was 0.3 eV from the measured one on average and up to 1.1 eV off, and five vacancies other than O's in compounds with a gap were 0.2 to 1.1 eV too low; no alloy or metallic compound was checked, and of magnetic compounds only two oxides, whose O vacancies were 0.3 and 0.9 eV too high."}, "notes": ["It is in a supercell of 60 atoms that repeats every 10.9 Å.", "In the compound the chemical potential of In is at most its element's, and wherever it is lower, the vacancy costs less by as much.", "This functional tends to spread holes that may really be localised, with a distortion and a deep level, and no starting structure was made to localise a single one.", "Only the neutral defect was calculated, though in a crystal with a gap a charged one may cost less.", "The remaining notes are on the crystal's structure and ground state.", "The gap in r²SCAN+rVV10 is typically 20 to 30% too narrow, by our tests."], "caution": "The crystal's structure or ground state is in some doubt; see the notes after the results.", "values": {"formation_energy_with_its_atom_put_in_its_element_eV": 3.72, "the_same_with_no_atom_moved_eV": 5.61, "element_as": "fcc In (space group Fm-3m)", "change_of_net_moment_muB": null}, "structure": {"cell": {"a": 6.298, "c": 6.549}, "sites": [["In", "2c", "1/3", "2/3", 0], ["Ge", "2e", 0, 0, 0.1782], ["S", "6k", 0.3433, 0, 0.2581]], "relaxed_in": "r²SCAN+rVV10", "starting_structure": "a calculated one from the Alexandria database"}, "ground_state": {"method": "r²SCAN+rVV10", "program": "dft", "energy_above_hull_meV_per_atom": 6, "magnetic_order": "none"}, "notes_on_the_results": {"notes": ["Relaxing moves the nearest atoms: 6 S by 0.18 Å inwards on average. One Ge atom has left its own site and ends in the empty one. The distances that shorten by 0.4 Å or more, to under 3.6 Å, are 3 Ge–S from 3.58 to 2.39 Å, 1 Ge–S from 3.58 to 2.51 Å, 1 Ge–S from 5.03 to 2.54 Å, 1 Ge–S from 4.17 to 2.54 Å, 1 Ge–S from 5.57 to 2.59 Å, 1 Ge–S from 6.24 to 2.59 Å and 6 more, which may include new bonds. Further out, 2 Ge move by 1.2 to 3.7 Å.", "It has no moment in this cell, where both spins share an odd number of electrons equally, though a lone vacancy would have at least one unpaired. The crystal's gap in r²SCAN+rVV10 is 1.44 eV, and the vacancy leaves 1.0 holes in the valence band or near it.", "A learned potential (PET-OMat) gave DFT its first guess. It also pushed the atoms around this vacancy to look for other minima, and the lowest that it reached in that way led DFT to a higher form. Four further starting structures for DFT had a new bond between two of the vacancy's anions, or one anion moved into the empty site. Those gave no clearly lower form. The potential also relaxed nearby atoms of other elements into the empty site. Only its lowest result was a further starting structure for DFT, with one Ge moved in from 3.8 Å away. That led to the lowest form. No run began with a new bond between the anions around the site that the Ge left, which might lower the form with the moved Ge. A form with the site still empty could persist behind a barrier, which wasn't calculated. Such a search can miss a still lower form. Also relaxed: the same site from a pushed guess, 1.04 eV higher (its largest move is S's 1.01 Å and its shortest new contact is S–S at 2.08 Å); the same site from a starting structure with bonded anions, 1.17 eV higher (its largest move is In's 0.44 Å); the same site from its first guess, 1.31 eV higher (its largest move is In's 0.23 Å); the same site from a starting structure with an anion in the empty site, 1.36 eV higher. Part of that comparison is only on the relaxation's coarser k-points.", "The remaining notes are on the crystal's structure and ground state.", "The crystal lies 6 meV per atom above another structure of this formula, one from our own calculations in space group R-3."]}, "run_times": {"this_property": ["The learned potential PET-OMat, relaxations of a supercell with a vacancy (59 atoms, 1 defect position): 62 s on 16 vCPUs (AMD EPYC).", "r²SCAN+rVV10 relaxation in a fixed cell, 12 runs (59 atoms, 9 k-points): from 24 s (6 steps) to 2.6 min (spin-polarised, 14 steps) on 16 vCPUs (AMD EPYC), summing to 13 min.", "r²SCAN+rVV10 single point, 14 runs (59 atoms, spin-polarised): from 24 s (9 k-points) to 67 s (18 k-points) on 16 vCPUs (AMD EPYC), summing to 9.7 min.", "r²SCAN+rVV10 single point, 2 runs (10 atoms): 10 s (108 k-points) and 15 s (54 k-points) on 4 vCPUs (AMD EPYC).", "r²SCAN+rVV10 relaxation in a fixed cell, 2 runs (9 k-points, 6 steps): 4.0 min (59 atoms) and 5.8 min (60 atoms) on 4 vCPUs (Intel Xeon).", "r²SCAN+rVV10 single point, 6 runs (59 atoms): from 1.7 min (9 k-points) to 5.5 min (9 k-points, spin-polarised) on 4 vCPUs (Intel Xeon), summing to 25 min.", "Together these used 8.7 vCPU-hours.", "Its runs, timed or not, include those on the perfect crystal, but not any shared ones behind its element's energy.", "Besides those, the learned potential PET-OMat, relaxations with an atom of another element moved into the empty site: 6 min on 16 vCPUs (AMD EPYC), for 64 vacancies at once."]}}